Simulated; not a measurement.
{"formula": "SrAg2SiSe4", "space_group": "I222", "property": "dielectric response", "method": {"name": "r²SCAN perturbation theory for the field, and r²SCAN+rVV10 finite displacements for the vibrations, at 0 K", "program": "dft", "known_error": "In our tests against measurements, in r²SCAN, electronic permittivities over 5, in transition metals' compounds, were typically 16% too high (12 crystals), and static ones under 20 in those compounds were 13% off (10, mostly measured at room temperature)."}, "notes": ["In our tests on crystals that have gaps under 1.5 eV and no Pb or Bi, the electronic permittivity was up to 40% off.", "The indices and the reflectance, at normal incidence, hold well below the gap and above the vibrations, and the polarisability is by Clausius and Mossotti's relation. A single permittivity is a mean over directions, and the single index and the reflectance follow from the mean electronic permittivity. The principal indices are listed lowest first, and the birefringence is their spread.", "Tensors have x along a and y in the plane of a and b, and a Born tensor is that of the atom at its site's listed position, with a row for each direction of the field.", "The listed frequencies are harmonic, at Γ and transverse, with each degenerate set given once. Stability away from Γ wasn't calculated.", "The static permittivity is for a cell that keeps its shape, so it leaves out any part from a piezoelectric strain.", "The remaining notes are on the crystal's structure and ground state.", "r²SCAN+rVV10 puts Cu's and Ag's filled d levels too high, so such a compound's gap is typically 0.6 to 1.1 eV too narrow, and can close."], "caution": "Some of these results are doubtful; see the notes after them.", "values": {"static_permittivity": 12.7, "electronic_permittivity": 6.83, "ionic_permittivity": 5.92, "refractive_index": 2.61, "principal_refractive_indices": [2.456, 2.638, 2.737], "birefringence": 0.282, "reflectance_below_the_gap": 0.199, "electronic_polarisability_Å3_per_formula_unit": 31.0, "static_permittivity_tensor": [[12.9, 0, 0], [0, 14.6, 0], [0, 0, 10.7]], "electronic_permittivity_tensor": [[7.49, 0, 0], [0, 6.96, 0], [0, 0, 6.03]], "born_charges_e": [{"site": "Ag", "mean": 1.15, "tensor": [[1.44, 0.06, 0], [0.21, 1.38, 0], [0, 0, 0.63]]}, {"site": "Sr", "mean": 2.71, "tensor": [[2.42, 0, 0], [0, 2.75, 0], [0, 0, 2.97]]}, {"site": "Si", "mean": 2.64, "tensor": [[2.86, 0, 0], [0, 2.31, 0], [0, 0, 2.76]]}, {"site": "Se", "mean": -1.91, "tensor": [[-2.04, 0.61, -0.14], [0.35, -1.95, 0.29], [-0.02, 0.33, -1.75]]}], "infrared_active_frequencies_cm-1": [40, 41, 43, 62, 82, 93, 97, 113, 117, 144, 145, 163, 191, 199, 403, 405, 415], "permittivity_that_each_adds": [0.14, 0.07, 0.35, 0.45, 2.06, 0.1, 0.87, 0.86, 0.04, 0.02, 0.01, 0.16, 0.19, 0.07, 0.18, 0.21, 0.14], "other_optical_frequencies_cm-1": [62, 112, 153, 223], "highest_polar_longitudinal_frequency_cm-1": 428}, "structure": {"cell": {"a": 7.057, "b": 7.105, "c": 7.842}, "sites": [["Ag", "4i", 0, 0, 0.3091], ["Sr", "2b", 0.5, 0, 0], ["Si", "2d", 0, 0.5, 0], ["Se", "8k", 0.1868, 0.3097, 0.1624]], "relaxed_in": "r²SCAN+rVV10", "starting_structure": "a calculated one, made by putting other elements into a structure from the Materials Project or the Crystallography Open Database and relaxing it with the learned potential PET-OMat"}, "ground_state": {"method": "r²SCAN+rVV10", "program": "dft", "energy_above_hull_meV_per_atom": 0, "magnetic_order": "none"}, "notes_on_the_results": {"notes": ["The least direct gap is only 0.86 eV in r²SCAN+rVV10, whose gaps are usually too narrow, so the electronic permittivity and the figures that grow with it may be too large. In our tests r²SCAN's ε∞ was 7% above measurement in GaAs, but 29% in Cu₂O, whose band edge has d states.", "Of the 5.92 that the ions add to the mean permittivity, 2.06 comes from the vibration at 82 cm⁻¹ (kinetic energy 38% Sr, 31% Ag and 28% Se), 0.87 from that at 97 cm⁻¹ (56% Se and 41% Sr) and 0.86 from that at 113 cm⁻¹ (68% Sr and 27% Se). The lowest vibration that adds 0.1 or more is at 40 cm⁻¹ (43% Se, 36% Ag and 20% Sr), and adds 0.14. The polar vibrations' mean frequency, weighted by what each adds and taken over inverse squares, is 80 cm⁻¹.", "The lowest optical vibration's kinetic energy is 43% Se, 36% Ag and 20% Sr, and the highest one's 82% Si and 18% Se."]}, "run_times": {"this_property": ["r²SCAN+rVV10 finite-difference Γ-point phonons with their ground state (8 atoms, 108 k-points): 57 s on 16 vCPUs (AMD EPYC).", "r²SCAN DFPT permittivity and Born charges with their ground state (8 atoms, 108 k-points, 500-point k-mesh for the density and further k-points of its own for the field's response): 49 s on 16 vCPUs (AMD EPYC).", "Together these used 28 vCPU-minutes."]}}